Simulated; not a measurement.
{"formula": "Ti5Rh6Pd", "space_group": "Immm", "property": "optical response and colour of a metal", "method": {"name": "r²SCAN", "program": "our DFT code", "known_error": "In our tests on 21 metals, its reflectance near 633 nm missed the measured one by 4 percentage points in the median, but by 19 to 28 in copper, TiN and AuAl₂, and in an earlier test by 38 in VN."}, "notes": ["The spectrum is that of independent particles, without local fields or spin–orbit coupling. The free electrons' damping isn't calculated, but taken as 0.1 eV. The transitions between bands are smeared by 0.1 eV, and their lifetimes, which would smooth peaks and dips, are left out.", "A reflectance is a flat surface's at normal incidence, and the colour is that of its mirror reflection in daylight. They and ε are means over polarisations. The film is free-standing and has that mean ε, and the sunlight is AM1.5G. The sphere is far smaller than the wavelength, and a value for a range is a mean over photon energy. The dip is the lowest clear local minimum from 390 to 750 nm, and its place is only rough.", "The lowest plasmon is taken as the first energy at which ε₁ rises through zero with an ε₂ under 2, or under 5 if that zero is sharp. The strongest peak of energy loss can lie far higher. Over 8 eV ε₁ often grazes zero, so the plasmon can be many eV wide, and another zero could have counted. Its energy hasn't been tested against measurement."], "values": {"unscreened_plasma_energy_of_free_electrons_eV": 2.71, "least_unscreened_plasma_energy_over_polarisations_eV": 2.42, "polarisation_of_plasmon_and_onset": "along b", "lowest_plasmon_eV": 10.64, "interband_onset_eV": null, "reflectance_percent": {"450 nm": 56, "550 nm": 52, "633 nm": 54, "650 nm": 55}, "permittivity_at_633_nm": {"ε1": 7.4, "ε2": 25}, "dip_in_reflectance": {"wavelength_nm": 580, "reflectance_percent": 52}, "interband_ε2": {"0.5 eV": 60, "0.75 eV": 42, "1 eV": 34, "1.25 eV": 34, "1.5 eV": 33, "2 eV": 24, "3 eV": 30, "5 eV": 11}, "colour_CIELAB": {"L*": 78, "a*": 2, "b*": -3, "C*": 4}, "sunlight_absorbed_by_an_opaque_piece_percent": 43, "daylight_through_a_10_nm_film_percent": 17, "width_of_hyperbolic_range_eV": 0.0, "absorption_of_a_small_sphere_in_water_um2_per_um3": {"400 to 700 nm": 8.0, "700 to 1350 nm": 3.7}, "mean_interband_ε2_from_800_to_2500_nm": 38}, "structure": {"cell": {"a": 4.188, "b": 6.752, "c": 12.403}, "sites": [["Ti", "2a", 0, 0, 0], ["Ti", "4i", 0, 0, 0.3581], ["Ti", "4j", 0.5, 0, 0.1813], ["Rh", "4h", 0, 0.2838, 0.5], ["Rh", "8l", 0, 0.2266, 0.1709], ["Pd", "2d", 0.5, 0, 0.5]], "relaxed_in": "r²SCAN", "starting_structure": "a guess, made by putting other elements into another crystal's structure, and relaxing or resizing it with learned potentials"}, "ground_state": {"method": "r²SCAN", "program": "our DFT code", "energy_above_hull_meV_per_atom": 12, "magnetic_order": "none"}, "repeats": [{"of": "a metal's optical spectrum", "report": ["Where the record gives no value, any figure that this repeat has for it isn't a value either.", "Optical spectrum by independent particles, in VASP with r²SCAN, on the structure that r²SCAN relaxed in our DFT code, without local fields or spin–orbit coupling. It takes from our DFT code what the highest bands add to ε₁. The free electrons' damping isn't calculated, but taken as 0.1 eV. VASP smears the transitions by 0.25 eV, against 0.1 in our DFT code, so more of the lowest ones' absorption can show at 0.5 eV. VASP's usual k-meshes left some of the spectrum's values unsettled, so they are all from a denser run.", "The free electrons' plasma energy is 2.63 eV (2.5 along a, 3.0 along b and 2.3 along c). The plasmon is given for light polarised along b, where the crystal conducts best. That polarisation's ε₁ first rises through zero at 0.72 eV, but with an ε₂ of 43 that is too damped to count as a plasmon. The lowest zero that is sharp, or has little loss, is the plasmon at 10.68 eV.", "The transitions between bands give a mean ε₂ of 72 at 0.5 eV, 37 at 1 eV, 25 at 2 eV, 29 at 3 eV and 11 at 5 eV. Up to 8 eV, it has a peak of 29 at 3.0 eV. For light polarised along b, their ε₂ is already over 1 at 0.3 eV, the lowest energy that is looked at, so no onset is given. A clear window, in which it stays under 1 just above the plasmon, is looked for only where the plasmon lies under 5 eV.", "At 633 nm (1.96 eV) the mean ε is 8.4 + 26i, which carries no surface plasmon at this wavelength, so that the quality −ε₁/ε₂ counts as 0, and a flat surface reflects 54%, as a mean over polarisations. By axis it reflects 54% along a, 52% along b and 55% along c, a contrast of 3 points.", "It reflects 56% at 450 nm, 52% at 550 nm and 54% at 650 nm, with a dip to 52% at 558 nm. In daylight that is a lightness L* of 78, with a* = 2 (red is positive and green negative) and b* = −3 (yellow is positive and blue negative), for a chroma of 3.", "An opaque piece absorbs 43% of sunlight (AM1.5G), and a free film 10 nm thick, with its ε averaged over directions, would pass 17% of daylight.", "A sphere of it in water, far smaller than the wavelength, has a cross-section for absorption, in μm² for each μm³, of 8.0 from 400 to 700 nm and 3.7 from 700 to 1350 nm, as means over photon energy. It has no strong, clear peak between 0.5 and 5 eV, but rises to 40 by 5 eV. The sphere's plasmon needs ε₁ near −3.5 and a small ε₂.", "From 800 to 2500 nm the transitions between bands give a mean ε₂ of 41. Within that range their ε₂ is 72 at 0.5 eV, 45 at 0.75 eV, 37 at 1 eV, 34 at 1.25 eV and 32 at 1.5 eV.", "From 0.3 eV, the lowest energy that is looked at, to 0.71 eV, ε₁ is negative for one polarisation and positive for another, and that is the widest of several such stretches. But to count as hyperbolic it has to be larger in size than ε₂ in both, and no such range is 0.05 eV wide. Within that stretch it comes nearest at 0.36 eV, where ε is 16 + 103i along a, −24 + 120i along b and 23 + 109i along c.", "These values are from the mean of the spectra on several k-meshes, whose plasma energies are 2.6, 2.6 and 2.7 eV."]}], "notes_on_the_results": {"notes": ["The free electrons' plasma energy is 2.71 eV (2.4 along a, 3.2 along b and 2.5 along c). The plasmon is given for light polarised along b, where the crystal conducts best. That polarisation's ε₁ first rises through zero at 0.68 eV, but with an ε₂ of 36 that is too damped to count as a plasmon. The lowest zero that is sharp, or has little loss, is the plasmon at 10.64 eV.", "Up to 8 eV, the mean ε₂ of the transitions between bands has a local peak of 30 at 2.9 eV. For light polarised along b, the ε₂ of the transitions between bands is already over 1 at 0.3 eV, the lowest energy that is looked at, so no onset is given. A clear window, in which it stays under 1 just above the plasmon, is looked for only where the plasmon lies under 5 eV.", "At 633 nm, depending on the polarisation, it reflects 54% along a, 52% along b and 55% along c, a contrast of 2 points by the unrounded values.", "The absorption of a small sphere of it in water has no strong, clear peak between 0.5 and 5 eV, but rises to 40 μm² per μm³ by 5 eV. The sphere's plasmon needs ε₁ near −3.5 and a small ε₂.", "From 0.44 eV to 0.67 eV, ε₁ is negative for one polarisation and positive for another, and that is the widest of several such stretches. But to count as hyperbolic it has to be larger in size than ε₂ in both, and no such range is 0.05 eV wide. Within that stretch it comes nearest at 0.63 eV, where ε is 10 + 61i along a, −6.3 + 38i along b and 3.6 + 51i along c."]}, "run_times": {"this_property": ["Our DFT code, r²SCAN single point with independent-particle optics (12 atoms, 432 k-points, 206 bands, k·p interpolation between the k-points): 4.8 min on 4 vCPUs (AMD EPYC)."]}}